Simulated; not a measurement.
{"formula": "Na2LuMoO4(PO4)", "space_group": "Ibca", "property": "point defect", "of": {"defect": "Lu on Na's site"}, "method": {"name": "r²SCAN supercell at one k-point, searched from several starting structures in PBEsol, relaxed in VASP, given its energies by single points in our DFT code, corrected for its size, and set against HSE06's band edges", "program": "VASP 6.6.1 for the supercells' structures, with our DFT code for their energies, our DFT code for the band edges and the permittivity, and pydefect 0.10.1 for the correction", "known_error": "This sort of defect wasn't checked systematically, but donors' levels deeper than 0.1 eV were 0.4 eV from measured ones on average, and anion vacancies' 0.6 eV; formation energies were 0.5 eV off for Schottky and Frenkel pairs, nearly all in halides, and a like calculation of neutral oxygen vacancies was 0.8 eV off. All those tests but the oxygen vacancies' had VASP's energies for the supercells, and not our DFT code's. The cells weren't relaxed again in our DFT code, which would usually change the energies only slightly. A capture's relaxation and emission peak are more sensitive to that."}, "notes": ["Charges from +2 to −2 were calculated, in a supercell of 104 atoms whose images lie 11.3 Å apart. There, at one mean-value k-point, away from Γ, VASP relaxed 24 defect structures with PBEsol, and then, with r²SCAN, the best at each charge that the defect held. A relaxation stops, often at its first step in the second functional, once it is predicted to gain under 4 meV more in the first or 8 meV in the second, and that gain is counted. One that runs out of steps may have up to 50 meV left. The size correction (after Kumagai and Oba) uses a static permittivity of 6 to 26 by axis.", "Each charge's spin was chosen at a k-point that splits degenerate levels, and in PBEsol unless another came close there, so a higher one may be the true one. Only the nearest neighbours are listed, so longer bonds may be left out. In such a compound of Mo, HSE06's gap may be too wide as well as too narrow, and the levels' depths err with it. The edges' error also passes into the formation energies of charged states, and of those with a shallow or localised carrier.", "The remaining notes are on the crystal's structure and ground state.", "In a wide-gap oxide of Ti, V, Nb, Ta, Mo or W, the gap in r²SCAN is typically 0 to 15% below the measured edge of absorption, by our tests."], "caution": "Some of these results are doubtful; see the notes after them.", "structure": {"cell": {"a": 6.772, "b": 11.962, "c": 17.936}, "sites": [["Na", "16f", 0.0077, 0.0588, 0.1536], ["Lu", "8d", 0.25, 0.3207, 0], ["Mo", "8e", 0, 0.25, 0.3239], ["P", "8d", 0.25, 0.0676, 0], ["O", "16f", 0.0387, 0.1296, 0.7701], ["O", "16f", 0.0728, 0.1482, 0.0069], ["O", "16f", 0.214, 0.2278, 0.3802], ["O", "16f", 0.2402, 0.009, 0.5684]], "relaxed_in": "r²SCAN", "starting_structure": "a calculated one from the Materials Project"}, "values": {"host_band_gap_eV": 5.71, "stable_charges": [2, 1, 0], "further_charges_may_be_stable": true, "transition_levels": [{"charges": "+2/+1", "above_valence_band_eV": 4.28, "below_conduction_band_eV": 1.43}, {"charges": "+1/0", "above_valence_band_eV": 4.83, "below_conduction_band_eV": 0.89}], "formation_energy_with_fermi_level_at_valence_band_top_eV": {"+2": -6.77, "+1": -2.49, "0": 2.33}, "formation_energy_with_fermi_level_in_mid_gap_eV": -1.06, "growth_for_these_energies": {"favours_the_defect": "most", "chemical_potentials_from_elements_at_0_K_eV": {"Lu": -5.03, "Na": -1.52}, "in_equilibrium_with": ["the phases into which the crystal would decompose, in its place", "solid LuPO₄ from the Materials Project", "solid Na₂MoO₄ from the Materials Project", "solid Lu₅Mo₂O₁₂ (structure by analogy)", "solid NaMo₄O₆ from the Materials Project", "solid Na₃Lu(PO₄)₂ (structure by analogy)"]}, "opposite_growth": {"chemical_potentials_from_elements_at_0_K_eV": {"Lu": -9.27, "Na": -3.0}, "in_equilibrium_with": ["the phases into which the crystal would decompose, in its place", "O₂ gas at 1000 K and 1 bar", "solid LuPO₄ from the Materials Project", "solid Na₂MoO₄ from the Materials Project", "solid Na₂Mo₂O₇ from the Materials Project", "solid Na₄P₂O₇ from the Materials Project"], "adds_to_formation_energy_eV": 2.76}, "unpaired_electrons": {"+2": 0, "+1": 1, "0": 2}, "capture_of_a_carrier": {"charge_before": 1, "captures": "hole", "zero_phonon_line_eV": 4.28, "relaxation_energy_eV": 1.7, "mean_phonon_energy_meV": 60, "huang_rhys_factor": null, "classical_barrier_to_nonradiative_capture_eV": 0.97, "emission_peak_if_radiative_eV": 2.58, "emission_width_at_300_K_eV": 0.83}}, "ground_state": {"method": "r²SCAN", "program": "our DFT code", "energy_above_hull_meV_per_atom": 19, "magnetic_order": "none"}, "notes_on_the_results": {"notes": ["Aligned by the mean electrostatic potential, HSE06's valence-band top lies 0.80 eV below r²SCAN's, and its conduction-band bottom 0.37 eV above r²SCAN's, whose gap is 4.55 eV with the supercell's settings. Unless it is said below, a deep level stays put while those edges move, so its depth changes by that edge's shift.", "The formation energies and levels are from single points in our DFT code with r²SCAN, at the same k-point, on the structures that VASP relaxed: the perfect cell's and the defect's at charges of +2, +1, 0, −1 and −2. The elements' energies are our DFT code's too, as the chemical potentials are. The structures, the spins, the orbitals that decide which states count and the relaxation that follows a capture are VASP's. So are r²SCAN's own gap and band edges above, and the energy by which the perfect crystal traps a carrier, which therefore compares only roughly with the energies here.", "At a charge of +2, it has 7 O at 2.18 to 2.52 Å, where Na had 4 O at 2.28 to 2.66 Å, and lies 0.5 Å off the site, and 2 O atoms have moved 0.9 to 1.0 Å towards the defect's site. At a charge of +1, with one unpaired electron and 83% of the atoms' spin on one Mo, it has 8 O at 2.21 to 2.67 Å, where Na had 4 O at 2.28 to 2.66 Å, and lies 0.6 Å off the site, and 3 O atoms have moved 0.9 to 1.0 Å towards the defect's site. At a charge of 0, with two unpaired electrons and 82% of the atoms' spin on two Mo, it has 7 O at 2.21 to 2.52 Å, where Na had 4 O at 2.28 to 2.66 Å, and lies 0.6 Å off the site, and 3 O atoms have moved 0.9 to 1.1 Å towards the defect's site. At a charge of −1, with three unpaired electrons and 82% of the atoms' spin on three Mo, it has 7 O at 2.14 to 2.56 Å, where Na had 4 O at 2.28 to 2.66 Å, and lies 0.6 Å off the site, and 3 O atoms have moved 0.9 to 1.0 Å towards the defect's site. At a charge of −2, with two unpaired electrons and 81% of the atoms' spin on two Mo, it has 7 O at 2.19 to 2.64 Å, where Na had 4 O at 2.28 to 2.66 Å, and lies 0.6 Å off the site, and 3 O atoms have moved 0.7 to 1.0 Å towards the defect's site.", "These energies put the crystal 19 meV per atom above its competing phases of other formulas, which is within the functional's error, so it is taken as level with them, which narrows the chemical potentials' range or fixes them.", "At a charge of +1 the defect can capture a hole from the valence-band top, which frees 4.28 eV. The atoms then move, by 7.1 amu^½ Å in mass-weighted distance, and give 1.70 eV to phonons, so the emission peaks at 2.58 eV. Of that relaxation, 0.42 eV is the correction for the cell's size, mostly for the ions' polarisation beyond it. The motion and its forces are only those within the cell. By the forces that set off that motion, the phonons' mean energy is 60 meV, and so the Huang–Rhys factor is 28. That makes the band 0.75 eV wide at half its height in the cold, and 0.83 eV at 300 K. The two states' parabolas cross 0.97 eV up, which is the classical barrier to capture without light. Any error in HSE06's gap passes into these energies. Stiff modes rule the phonons' mean energy, and far softer ones the atoms' motion, so that Huang–Rhys factor can't be trusted. The hole is taken from its band's edge, though by this method it first traps itself in this crystal, by 0.95 eV, which would lower the zero-phonon line by as much. In our tests in GaN, this method's emission peaks were 0.15 to 0.9 eV too low.", "At a charge of −1, but for the move of the conduction-band bottom to HSE06's, electrons are bound hardly more deeply than in the perfect crystal, if at all, and may lie on the host. So that charge isn't counted. Whether a charge more negative than 0 is stable isn't known, since that turns on an energy that this method can't give.", "These numbers aren't settled, and are only for information. With the Fermi level at the valence-band top, the formation energy came out at 7.46 eV at a charge of −1 and 12.79 eV at −2. Counted from the valence-band top, the runs put the level (0/−1) at 5.13 eV and the level (−1/−2) at 5.33 eV.", "O₂ is taken as no richer than at 1000 K and 1 bar, and all else is at 0 K. With the Fermi level less than 3.39 eV above the valence-band top its energy is below zero, so it would form until it had pushed the Fermi level back."]}, "run_times": {"this_property": ["Our DFT code, r²SCAN single point (52 atoms, 16 k-points): 37 s on 4 vCPUs (Intel Xeon).", "Our DFT code, HSE06 single point with band energies (52 atoms, 16 k-points, bands at 2 k-points): 4.6 min on 32 vCPUs (Intel Xeon).", "Our DFT code, r²SCAN single point with band energies (52 atoms, 45 k-points, bands at 4 k-points): 22 s on 16 vCPUs (Intel Xeon).", "Our DFT code, r²SCAN DFPT Γ-point phonons, permittivity and Born charges with their ground state (52 atoms, 16 k-points, further k-points of its own for the field's response): 9.2 min on 16 vCPUs (Intel Xeon).", "pydefect, finite-size charge corrections, 24 runs: 2 to 4 s each on 4 vCPUs, summing to 64 s.", "Our DFT code, r²SCAN single point, 6 runs (104 atoms, 1 k-point): from 31 s to 4.9 min (spin-polarised, charged cell) on 4 vCPUs (Intel Xeon), summing to 12 min.", "Its runs, timed or not, include those on the perfect crystal, and any on an element, but not those behind its hull of competing phases."]}}